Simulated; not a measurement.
{"formula": "Ni2Pd9Cu", "space_group": "P4/mmm", "property": "magnetic moments under pressure", "method": {"name": "r²SCAN, from cells of slightly less and more volume with the shape and atoms relaxed, at 0 K", "program": "dft", "known_error": "In our tests of r²SCAN on three strongly magnetic metals, the net moment's fall with pressure was within 12% of the measured one in two of them, but three times too small in YFe₂, and in 29 crystals whose d ln m/d ln V was 1 or more, another meta-GGA found no magnetic order in half, and typically differed by a factor of two in the rest."}, "notes": ["The remaining notes are on the crystal's structure and ground state.", "r²SCAN can give a metal moments that are too large, or that the real one lacks, and can choose the wrong order."], "caution": "Some of these results are doubtful; see the notes after them.", "structure": {"cell": {"a": 3.841, "c": 11.498}, "sites": [["Ni", "2g", 0, 0, 0.3323], ["Pd", "1c", 0.5, 0.5, 0], ["Pd", "2e", 0, 0.5, 0.5], ["Pd", "2h", 0.5, 0.5, 0.334], ["Pd", "4i", 0, 0.5, 0.1678], ["Cu", "1a", 0, 0, 0]], "relaxed_in": "r²SCAN", "starting_structure": "a calculated one from the Alexandria database"}, "values": {"log_moment_slope_with_log_volume": 1.21, "hydrostatic_bulk_modulus_GPa": 176}, "ground_state": {"method": "r²SCAN", "program": "dft", "energy_above_hull_meV_per_atom": 29, "magnetic_order": "ferromagnetic", "kind_of_order_is_decided_in_this_method": false}, "notes_on_the_results": {"notes": ["With 2% less and more volume (steps of 0.02 in ln V), and the shape and atoms relaxed, in the same magnetic order, the pressure changes by +3.71 and −3.34 GPa, which is a bulk modulus of 176 GPa. Each 1% of volume changes a by 0.33% and c by 0.34%.", "The integral of the spin density's size, which is 0.44 μB per atom, changes by −2.51% when squeezed and by +2.34% when stretched, so d ln m/d ln V is 1.21. The net moment changes by −0.115 and +0.106 μB per formula unit.", "Its elastic constants didn't settle whether the structure is mechanically stable, and these results are for it with its symmetry kept.", "The remaining notes are on the crystal's structure and ground state.", "A distortion to a lower symmetry strains the crystal by up to 0.3% and shifts atoms by up to 0.02 Å, which is averaged out in the structure that is given."]}, "run_times": {"this_property": ["r²SCAN relaxation in a fixed cell, 6 runs (48 atoms, 162 k-points, spin-polarised): from 2.4 min (1 step) to 12 min (3 steps) on 16 vCPUs, summing to 49 min."]}}